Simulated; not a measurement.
{"formula": "GaVMo3S8", "space_group": "R3m", "property": "Bader charges", "method": {"name": "r²SCAN, with Bader's analysis of the density", "program": "our DFT code", "known_error": "In our tests on over 100 crystals, our DFT code's and VASP's mean charges of an element differed by 0.01 e in the median, and by about 0.3 e at most, in perchlorates, where our DFT code's match a calculation with all the electrons."}, "notes": ["Sites are numbered by element in the order of the structure's list, and are given only where an element's atoms differ by 0.05 e or more.", "A Bader charge is not an oxidation state: in a salt it's usually smaller, and in an alloy it also counts how the atoms share the space.", "Our own script averages the atoms' charges, and gives any maximum of the density on a bond between two like atoms of a non-metal or metalloid to those atoms.", "The remaining notes are on the crystal's structure and ground state.", "r²SCAN can choose the wrong magnetic order, or give one to a crystal that really has none."], "caution": "The crystal's structure or ground state is in some doubt; see the notes after the results.", "values": {"mean_charges_e": {"Ga": 1.31, "V": 1.45, "Mo": 1.3, "S": -0.83}, "charges_of_unlike_sites_e": {"S1": -0.89, "S2": -0.67, "S3": -0.77, "S4": -0.92}, "mean_basin_volumes_Å3": {"Ga": 12.6, "V": 9.3, "Mo": 12.8, "S": 21.6}}, "structure": {"cell": {"a": 6.852, "c": 17.199}, "sites": [["Ga", "3a", 0, 0, 0], ["V", "3a", 0, 0, 0.3902], ["Mo", "9b", 0.1999, 0.8001, 0.2001], ["S", "3a", 0, 0, 0.1337], ["S", "3a", 0, 0, 0.6328], ["S", "9b", 0.1731, 0.8269, 0.4506], ["S", "9b", 0.1797, 0.8203, 0.9525]], "relaxed_in": "r²SCAN", "starting_structure": "a calculated one from the Alexandria database"}, "ground_state": {"method": "r²SCAN", "program": "our DFT code", "energy_above_hull_meV_per_atom": 24, "magnetic_order": "ferromagnetic"}, "notes_on_the_results": {"notes": ["The remaining notes are on the crystal's structure and ground state.", "Without a U, the gap in r²SCAN of a compound with moments on an open d shell can be several times too narrow."]}, "run_times": {"this_property": ["Our DFT code, r²SCAN single point with Bader charges (13 atoms, 256 k-points, spin-polarised): 35 s on 16 vCPUs (AMD EPYC)."]}}